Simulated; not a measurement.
{"formula": "Fe2CoZnN", "space_group": "P4/mmm", "property": "Bader charges", "method": {"name": "r²SCAN, with Bader's analysis of the density", "program": "our DFT code", "known_error": "In our tests on over 100 crystals, our DFT code's and VASP's mean charges of an element differed by 0.01 e in the median, and by about 0.3 e at most, in perchlorates, where our DFT code's match a calculation with all the electrons."}, "notes": ["A Bader charge is not an oxidation state: in a salt it's usually smaller, and in an alloy it also counts how the atoms share the space.", "Our own script averages the atoms' charges, and gives any maximum of the density on a bond between two like atoms of a non-metal or metalloid to those atoms.", "Electrons between the atoms, as in an electride, count as an atom's unless the density has a maximum there.", "The remaining notes are on the crystal's structure and ground state.", "r²SCAN can give a metal moments that are too large, or that the real one lacks, and can choose the wrong order."], "structure": {"cell": {"a": 3.774, "c": 3.769}, "sites": [["Fe", "2e", 0, 0.5, 0.5], ["Co", "1a", 0, 0, 0], ["Zn", "1c", 0.5, 0.5, 0], ["N", "1b", 0, 0, 0.5]], "relaxed_in": "r²SCAN", "starting_structure": "a calculated one from the Open Quantum Materials Database"}, "values": {"mean_charges_e": {"Fe": 0.57, "Co": 0.32, "Zn": 0.02, "N": -1.48}, "mean_basin_volumes_Å3": {"Fe": 10.7, "Co": 11.0, "Zn": 13.1, "N": 8.1}}, "ground_state": {"method": "r²SCAN", "program": "our DFT code", "energy_above_hull_meV_per_atom": 81, "magnetic_order": "ferromagnetic"}, "run_times": {"this_property": ["Our DFT code, r²SCAN single point with Bader charges (5 atoms, 1,458 k-points, spin-polarised): 41 s on 4 vCPUs (AMD EPYC)."]}}